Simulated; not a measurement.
{"formula": "Sr2PtSnO6", "space_group": "P2_1/c", "property": "electronic permittivity and Born charges", "method": {"name": "HSE06 perturbation theory, with the ions held, on the structure from r²SCAN", "program": "dft", "known_error": "In our tests of HSE06 on 19 crystals without moments, the electronic permittivity was typically 2% from the measured one, and at worst 35% too low."}, "notes": ["The indices and the reflectance, at normal incidence, hold well below the gap and above the vibrations, and the polarisability is by Clausius and Mossotti's relation. A single permittivity is a mean over directions, and the single index and the reflectance follow from the mean electronic permittivity. The principal indices are listed lowest first, and the birefringence is their spread.", "Tensors have x along a and y in the plane of a and b, and a Born tensor is that of the atom at its site's listed position, with a row for each direction of the field. An element's sites are numbered in the structure's order.", "The structure's stability wasn't tested in HSE06.", "The values leave out spin–orbit coupling.", "The remaining notes are on the crystal's structure and ground state.", "In our tests on compounds of Rh, Ir, Pd, Pt or Au with oxygen or a halogen, the gap in r²SCAN was typically 30 to 50% narrower than HSE06's, which may itself be too wide."], "caution": "Some of these results are doubtful; see the notes after them.", "values": {"electronic_permittivity": 5.01, "refractive_index": 2.24, "principal_refractive_indices": [2.233, 2.234, 2.245], "birefringence": 0.012, "reflectance_below_the_gap": 0.146, "electronic_polarisability_Å3_per_formula_unit": 17.5, "electronic_permittivity_tensor": [[5.04, 0, -0.01], [0, 4.99, 0], [-0.01, 0, 4.99]], "born_charges_e": [{"site": "Sr", "mean": 2.53, "tensor": [[2.59, 0.16, -0.06], [0.19, 2.51, -0.04], [0.03, -0.08, 2.5]]}, {"site": "Pt", "mean": 3.14, "tensor": [[3.2, 0.23, -0.42], [-0.21, 3.08, -0.03], [0.36, 0.03, 3.15]]}, {"site": "Sn", "mean": 5.37, "tensor": [[5.37, 0.52, 0.82], [-0.51, 5.39, -0.04], [-0.73, -0.16, 5.35]]}, {"site": "O1", "mean": -2.26, "tensor": [[-2.49, 1.07, 0.07], [1.18, -2.79, -0.17], [0.13, -0.17, -1.49]]}, {"site": "O2", "mean": -2.27, "tensor": [[-2.77, -1.15, 0.04], [-1.11, -2.54, 0.01], [0.18, 0.05, -1.51]]}, {"site": "O3", "mean": -2.26, "tensor": [[-1.62, 0.01, -0.25], [0.08, -1.41, -0.05], [-0.16, -0.02, -3.76]]}]}, "structure": {"cell": {"a": 5.677, "b": 5.655, "c": 9.794, "beta": 125.27}, "sites": [["Sr", "4e", 0.2429, 0.0323, 0.7491], ["Pt", "2a", 0, 0, 0], ["Sn", "2d", 0.5, 0, 0.5], ["O", "4e", 0.1748, 0.2162, 0.462], ["O", "4e", 0.2453, 0.7132, 0.4616], ["O", "4e", 0.3209, 0.0115, 0.2483]], "relaxed_in": "r²SCAN", "starting_structure": "a calculated one from the Alexandria database"}, "ground_state": {"method": "r²SCAN", "program": "dft", "energy_above_hull_meV_per_atom": 31, "magnetic_order": "none"}, "notes_on_the_results": {"notes": ["Where the gap without exact exchange is narrow or closed, as it is here, HSE06's electronic permittivity can be far off."]}, "run_times": {"this_property": ["HSE06 single point (20 atoms, 36 k-points): 39 s on 16 vCPUs (Intel Xeon).", "HSE06 DFPT permittivity and Born charges with their ground state (20 atoms, 36 k-points, further k-points of its own for the field's response): 2.5 min on 32 vCPUs (Intel Xeon).", "Together these used 90 vCPU-minutes."]}}